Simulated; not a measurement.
{"formula": "Li3Mn2TaS6", "space_group": "C2/m", "property": "band gap", "method": {"name": "HSE06, without phonons or spin–orbit coupling, but for the values that name the coupling", "program": "dft", "known_error": "In our tests on 44 magnetic insulators of 3d metals, HSE06 missed the measured gap, mostly an edge of absorption, by 0.7 eV on average, and was usually too wide."}, "notes": ["HSE06 can hold up moments and open a false gap in a compound that is really a metal, as many with one d electron or a mixed valence are.", "That is with the moments along c, and is only an estimate, since a magnet's band edges may be other states in the two methods.", "Coordinates of k are in the reciprocal axes of the conventional cell.", "The remaining notes are on the crystal's structure and ground state.", "r²SCAN can choose the wrong magnetic order, or give one to a crystal that really has none."], "structure": {"cell": {"a": 6.282, "b": 10.882, "c": 6.369, "beta": 109.25}, "sites": [["Li", "2a", 0, 0, 0], ["Li", "4g", 0, 0.3361, 0], ["Mn", "4h", 0, 0.1673, 0.5], ["Ta", "2d", 0, 0.5, 0.5], ["S", "4i", 0.2571, 0, 0.7338], ["S", "8j", 0.2388, 0.3397, 0.7371]], "relaxed_in": "r²SCAN", "starting_structure": "a calculated one from the Alexandria database"}, "values": {"band_gap_eV": 1.29, "gap_type": "indirect", "valence_top_at": "zone-boundary point k = (0, 1, 0)", "conduction_bottom_at": "zone-boundary point k = (0.5, 0.5, −0.5)", "least_direct_gap_eV": 1.35, "least_direct_gap_at": "zone-boundary point k = (0, 1, 0)", "band_gap_with_spin_orbit_eV": 1.26}, "ground_state": {"method": "r²SCAN", "program": "dft", "energy_above_hull_meV_per_atom": 26, "band_gap_eV": 0.58, "band_gap_with_spin_orbit_eV": 0.56, "magnetic_order": "antiferromagnetic"}, "notes_on_the_results": {"notes": ["The gap with spin–orbit coupling is HSE06's, less the 0.03 eV that the coupling takes from the gap in r²SCAN on this structure."]}, "run_times": {"this_property": ["HSE06 single point with band energies (12 atoms, 36 k-points, bands at 4 k-points, spin-polarised): 40 s on 16 vCPUs (Intel Xeon)."]}}